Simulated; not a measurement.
{"material": "Pt₃Zn on 6H-SiC(0001)", "family": "contacts to silicon carbide", "design": {"semiconductor": "6H-SiC", "face": "(0001)", "contact": "Pt3Zn"}, "name": "Pt₃Zn on 6H-SiC(0001)", "semiconductor": "6H-SiC", "semiconductor_face": "(0001)", "contact": "Pt3Zn", "contact_structure": "relaxed from COD 1522607", "contact_space_group": "Pm-3m", "spin": "none, so any magnetic order is left out", "terminating_element": null, "segregated_element": null, "method": "Periodic cells of alternating semiconductor and contact, each with two interfaces and its own orientation of the contact, which takes the strain. The learned potential PET-MAD chose each cell's endings and arrangement. Our DFT code then relaxed all but the semiconductor's middle in r²SCAN (PAW, 480 eV). A barrier joins r²SCAN's Fermi level to the bulk's HSE06 band edges through the electrostatic potential in that middle, with spin–orbit coupling in the valence edge. It is the named face's, and the interface energy is the mean of that face's and the opposite one's. The interface energy is against the bulk semiconductor and the strained contact, whose strain energy is the learned potential's, at the chemical potentials given, which are in the middle of any range that is left free, and against the pure element for any added atoms. That with no reservoir has each cell at the potentials that favour it least, of those that the two crystals allow. A relaxation has settled once its forces are under 0.12 eV/Å and the next step promises under 0.03 eV, or once they are under 0.35 eV/Å and two steps have gained under 0.03 eV.", "check_against_measurements": {"summary": "This method failed its comparison with measurements on such contacts. Against 8 published barriers of cleanly laid or reacted contacts on bare 6H-SiC, it was 0.39 eV off (root mean square), and 0.18 eV too high on average. Seven more, on oxygen-covered 3C-SiC, were 0.71 eV too low. Over all 15, the difference between two contacts was 0.51 eV off, which is worse than the 0.41 eV of predicting none, and had the right sign in only 12 of 23 pairs that differ by 0.2 eV or more. Most compounds, and interface energies, are unchecked. The calculated gaps are 0.11 to 0.14 eV under the measured ones in Hara's thesis (Kyoto University). So these values are this method's, and aren't known to be a real contact's.", "properties": {}}, "notes": ["on this polar face the barrier is rough, as the potential's slope in the semiconductor's middle is followed in a straight line to the face", "every interface is clean and at 0 K; the search lets the outer 3 to 4 Å of each crystal mix, which for a reactive metal can take up most or all of the contact, as that may be only 11 Å thick", "the search is short and can miss the lowest arrangement, and the barriers have no image lowering or band bending", "the k-mesh is shifted to leave out the zone's centre, so states at a band's very edge aren't sampled; a negative barrier means that the Fermi level lies in the band, and its size is rough", "VASP supplied the band edges' small steps from the k-mesh to the true extrema, and the spin–orbit shift", "the search could add or remove outer atoms, so the element that meets the contact needn't be the one that usually ends this face"], "caution": "Some of these results are doubtful; see the notes after them.", "electron_barrier_eV": 1.52, "hole_barrier_eV": 1.39, "hse06_band_gap_eV": 2.91, "interface_energy_J_per_m2": 0.06, "interface_energy_with_no_reservoir_J_per_m2": 0.7, "values_are": "means over the cells", "cells_without_a_result": 0, "barrier_standard_error_eV": 0.16, "barrier_standard_error_is": "from the 0.27 eV by which such a contact's cells usually scatter", "chemical_potentials_against_the_elements_eV": {"Si": -0.36, "C": -0.36, "Pt": -0.24, "Zn": -0.73}, "cells": [{"contact_face": "(100)", "contact_strains_percent": [0.5, -3.3], "area_angstrom2": 73.8, "formula": "C81Pt54Si91Zn15", "electron_barrier_eV": 1.67, "hole_barrier_eV": 1.24, "interface_energy_J_per_m2": 0.29, "rough_electron_barrier_at_the_opposite_face_eV": 0.9, "k_mesh": [6, 2, 1], "largest_force_eV_per_angstrom": 0.058, "relaxation_settled": true, "thickest_mixed_layer_angstrom": 0.4, "contact_atoms": 69, "contact_atoms_over_3.6_angstrom_from_the_semiconductors": 44, "structure_from_the_learned_potential": {"lattice_angstrom": [[0.0, 5.329, 0.0], [-13.845, -2.664, 0.0], [1.827, 1.645, 38.781]], "species": ["Zn", "Zn", "Pt", "Pt", "Zn", "Zn", "Pt", "Zn", "Pt", "Pt", "Pt", "Pt", "Pt", "Pt", "Pt", "Pt", "Pt", "Pt", "Pt", "Si", "Si", "Si", "Si", "Si", "Si", "Si", "Si", "Si", "C", "C", "C", "C", "C", "C", "C", "C", "C", "Si", "Si", "Si", "Si", "Si", "Si", "Si", "Si", "Si", "C", "C", "C", "C", "C", "C", "C", "C", "C", "Si", "Si", "Si", "Si", "Si", "Si", "Si", "Si", "Si", "C", "C", "C", "C", "C", "C", "C", "C", "C", "Si", "Si", "Si", "Si", "Si", "Si", "Si", "Si", "Si", "C", "C", "C", "C", "C", "C", "C", "C", "C", "Si", "Si", "Si", "Si", "Si", "Si", "Si", "Si", "Si", "C", "C", "C", "C", "C", "C", "C", "C", "C", "Si", "Si", "Si", "Si", "Si", "Si", "Si", "Si", "Si", "C", "C", "C", "C", "C", "C", "C", "C", "C", "Si", "Si", "Si", "Si", "Si", "Si", "Si", "Si", "Si", "C", "C", "C", "C", "C", "C", "C", "C", "C", "Si", "Si", "Si", "Si", "Si", "Si", "Si", "Si", "Si", "C", "C", "C", "C", "C", "C", "C", "C", "C", "Si", "Si", "Si", "Si", "Si", "Si", "Si", "Si", "Si", "C", "C", "C", "C", "C", "C", "C", "C", "C", "Si", "Si", "Si", "Si", "Si", "Si", "Si", "Si", "Si", "Pt", "Pt", "Pt", "Pt", "Pt", "Pt", "Pt", "Pt", "Pt", "Pt", "Si", "Pt", "Pt", "Pt", "Pt", "Pt", "Zn", "Zn", "Zn", "Zn", "Zn", "Pt", "Pt", "Pt", "Pt", "Pt", "Pt", "Pt", "Pt", "Pt", "Pt", "Zn", "Zn", "Zn", "Zn", "Zn", "Pt", "Pt", "Pt", "Pt", "Pt", "Pt", "Pt", "Pt", "Pt", "Pt", "Pt", "Pt", "Pt", "Pt", "Pt"], "cartesian_positions_angstrom": [[-11.657, 1.244, -16.021], [-0.628, 1.241, -16.034], [-8.89, 1.402, -15.977], [-3.356, 1.398, -15.996], [-3.311, 4.008, -15.99], [-8.957, -1.311, -15.977], [-6.117, 3.754, -15.948], [-6.115, 1.188, -15.972], [-0.587, 3.892, -15.86], [-11.702, -1.431, -15.845], [-4.386, 2.832, -13.784], [-7.916, 2.839, -13.77], [-1.603, 2.3, -13.769], [-10.702, 2.302, -13.758], [-12.651, 0.185, -13.756], [-13.501, -2.483, -13.757], [-3.36, 0.151, -13.629], [-8.951, 0.15, -13.624], [-6.153, -0.258, -13.625], [-11.977, -1.611, -12.27], [-0.336, 3.717, -12.27], [-10.818, 0.551, -12.251], [-1.491, 0.551, -12.257], [-2.824, 3.676, -12.252], [-9.486, -1.651, -12.244], [-6.148, 3.23, -12.225], [-4.89, 1.095, -12.203], [-7.417, 1.094, -12.204], [-0.016, 3.551, -10.407], [-12.293, -1.778, -10.407], [-10.776, 0.872, -10.394], [-1.532, 0.872, -10.399], [-3.072, 3.551, -10.392], [-9.236, 3.552, -10.386], [-6.153, 3.554, -10.369], [-7.685, 0.904, -10.361], [-4.622, 0.904, -10.36], [-12.315, 1.771, -9.791], [-13.839, -0.893, -9.794], [-3.067, 1.774, -9.77], [-4.612, -0.885, -9.769], [-9.241, 1.775, -9.77], [-7.694, -0.885, -9.768], [-1.538, 4.435, -9.725], [-10.772, -0.894, -9.722], [-6.154, 1.787, -9.696], [-12.312, 1.775, -7.897], [-13.843, -0.89, -7.899], [-3.072, 1.776, -7.883], [-9.237, 1.775, -7.882], [-4.613, -0.889, -7.881], [-7.694, -0.888, -7.88], [-10.77, -0.89, -7.856], [-1.539, 4.439, -7.858], [-6.154, 1.778, -7.837], [-12.313, 0.002, -7.239], [-13.842, -2.662, -7.24], [-1.533, 2.659, -7.236], [-10.776, 2.659, -7.236], [-3.078, 0.001, -7.232], [-9.231, 0.001, -7.231], [-6.154, -0.006, -7.227], [-4.608, 2.666, -7.227], [-7.7, 2.666, -7.226], [-12.311, 0.001, -5.349], [-9.231, 0.001, -5.344], [-10.772, 2.662, -5.347], [-6.154, -0.004, -5.341], [-7.698, 2.665, -5.341], [-3.079, 0.001, -5.345], [-4.611, 2.665, -5.341], [0.001, 0.001, -5.35], [-1.537, 2.663, -5.347], [-0.0, 1.775, -4.716], [-10.771, -0.888, -4.718], [-12.308, 1.775, -4.716], [-7.694, -0.888, -4.712], [-9.234, 1.776, -4.713], [-4.614, 4.441, -4.712], [-6.154, 1.776, -4.716], [-1.538, 4.441, -4.718], [-3.075, 1.776, -4.714], [0.0, 1.776, -2.831], [-10.768, -0.888, -2.831], [-12.307, 1.776, -2.831], [-7.692, -0.888, -2.831], [-9.23, 1.776, -2.831], [-4.615, 4.441, -2.831], [-6.153, 1.776, -2.831], [-1.538, 4.441, -2.831], [-3.077, 1.776, -2.831], [-1.538, 0.888, -2.204], [-12.307, -1.776, -2.204], [0.0, 3.553, -2.204], [-9.23, -1.776, -2.204], [-10.768, 0.888, -2.204], [-6.153, 3.553, -2.204], [-7.692, 0.888, -2.204], [-3.077, 3.553, -2.204], [-4.615, 0.888, -2.204], [-1.538, 0.888, -0.317], [-12.307, -1.776, -0.317], [0.0, 3.553, -0.317], [-9.23, -1.776, -0.317], [-10.768, 0.888, -0.317], [-6.153, 3.553, -0.317], [-7.692, 0.888, -0.317], [-3.077, 3.553, -0.317], [-4.615, 0.888, -0.317], [-12.307, 0.0, 0.314], [-9.23, 0.0, 0.314], [-10.768, 2.664, 0.314], [-6.153, 0.0, 0.314], [-7.692, 2.664, 0.314], [-3.077, 0.0, 0.314], [-4.615, 2.664, 0.314], [0.0, 0.0, 0.314], [-1.538, 2.664, 0.314], [-12.307, 0.0, 2.206], [-9.23, 0.0, 2.206], [-10.768, 2.664, 2.206], [-6.153, 0.0, 2.206], [-7.692, 2.664, 2.206], [-3.077, 0.0, 2.206], [-4.615, 2.664, 2.206], [0.0, 0.0, 2.206], [-1.538, 2.664, 2.206], [-1.538, 0.888, 2.831], [-12.307, -1.776, 2.831], [0.0, 3.553, 2.831], [-9.23, -1.776, 2.831], [-10.768, 0.888, 2.831], [-6.153, 3.553, 2.831], [-7.692, 0.888, 2.831], [-3.077, 3.553, 2.831], [-4.615, 0.888, 2.831], [-1.539, 0.886, 4.723], [-12.308, -1.774, 4.718], [-0.003, 3.552, 4.723], [-9.229, -1.775, 4.713], [-10.77, 0.891, 4.716], [-6.152, 3.555, 4.716], [-7.693, 0.888, 4.713], [-3.075, 3.552, 4.723], [-4.614, 0.89, 4.718], [-0.003, 1.774, 5.356], [-10.766, -0.887, 5.342], [-12.31, 1.779, 5.347], [-7.692, -0.887, 5.346], [-9.23, 1.778, 5.345], [-4.613, 4.444, 5.348], [-6.156, 1.777, 5.343], [-1.539, 4.44, 5.361], [-3.075, 1.774, 5.357], [-10.765, -0.885, 7.222], [-6.158, 1.778, 7.223], [-7.693, -0.884, 7.228], [-4.612, 4.447, 7.232], [-9.229, 1.78, 7.227], [-12.309, 1.784, 7.231], [-3.074, 1.774, 7.25], [-13.847, -0.89, 7.25], [-1.539, 4.44, 7.257], [-12.297, 0.007, 7.852], [-4.625, 2.67, 7.852], [-10.766, 2.667, 7.858], [-6.155, 0.002, 7.86], [-9.23, 0.006, 7.863], [-7.692, 2.671, 7.863], [-1.538, 2.667, 7.892], [-3.079, -0.006, 7.893], [-13.843, 2.658, 7.894], [-12.28, 0.003, 9.729], [-4.644, 2.668, 9.73], [-10.76, 2.664, 9.745], [-6.164, -0.002, 9.748], [-9.236, 0.016, 9.757], [-7.688, 2.68, 9.757], [-1.54, 2.66, 9.805], [-3.092, -0.013, 9.806], [-13.832, 2.651, 9.809], [-3.121, 1.791, 10.372], [-13.803, -0.873, 10.371], [-10.754, -0.897, 10.4], [-6.169, 1.767, 10.401], [-9.222, 1.793, 10.412], [-7.701, -0.872, 10.414], [-12.26, 1.748, 10.457], [-4.661, 4.412, 10.459], [-1.54, 4.422, 10.514], [-3.618, 1.956, 12.651], [-13.308, -0.708, 12.65], [-11.438, 1.391, 12.689], [-5.488, 4.056, 12.692], [-2.884, 4.552, 12.733], [-10.726, -1.289, 12.711], [-6.199, 1.377, 12.714], [-8.818, 1.959, 12.722], [-8.108, -0.706, 12.724], [-0.2, 4.551, 12.742], [-1.539, 1.193, 12.988], [-1.528, 2.74, 14.765], [-9.806, 0.295, 14.795], [-7.117, 2.966, 14.8], [-4.456, 0.308, 14.803], [-12.462, -2.346, 14.801], [-4.37, 2.998, 14.961], [-12.558, 0.34, 14.956], [-9.806, 2.955, 14.97], [-7.115, 0.282, 14.975], [-1.526, 0.028, 15.132], [-0.123, 1.534, 16.809], [-11.2, 1.62, 16.877], [-5.721, 1.613, 16.855], [-2.963, 4.189, 16.877], [-8.462, -1.053, 16.89], [-2.948, 1.536, 16.798], [-0.107, 4.187, 16.891], [-8.471, 1.609, 16.866], [-5.723, -1.057, 16.896], [-11.205, -1.04, 16.86], [-1.533, 0.189, 18.793], [-12.598, 0.266, 18.855], [-7.085, 0.26, 18.866], [-4.318, 2.923, 18.836], [-9.843, 2.944, 18.872], [-1.534, 2.804, 18.817], [-12.585, -2.366, 18.85], [-7.091, 2.888, 18.863], [-4.313, 0.313, 18.839], [-9.85, 0.289, 18.868], [-0.151, 1.568, 20.867], [-11.226, 1.596, 20.856], [-5.683, 1.583, 20.895], [-2.922, 4.23, 20.726], [-8.475, -1.062, 20.81], [-2.919, 1.562, 20.881], [-0.144, 4.245, 20.752], [-8.466, 1.589, 20.897], [-5.687, -1.078, 20.76], [-11.237, -1.069, 20.861]]}, "structure_relaxed_in_r2scan": {"lattice_angstrom": [[0.0, 5.329, 0.0], [-13.845, -2.664, 0.0], [1.839, 1.663, 38.768]], "species": ["Zn", "Zn", "Pt", "Pt", "Zn", "Zn", "Pt", "Zn", "Pt", "Pt", "Pt", "Pt", "Pt", "Pt", "Pt", "Pt", "Pt", "Pt", "Pt", "Si", "Si", "Si", "Si", "Si", "Si", "Si", "Si", "Si", "C", "C", "C", "C", "C", "C", "C", "C", "C", "Si", "Si", "Si", "Si", "Si", "Si", "Si", "Si", "Si", "C", "C", "C", "C", "C", "C", "C", "C", "C", "Si", "Si", "Si", "Si", "Si", "Si", "Si", "Si", "Si", "C", "C", "C", "C", "C", "C", "C", "C", "C", "Si", "Si", "Si", "Si", "Si", "Si", "Si", "Si", "Si", "C", "C", "C", "C", "C", "C", "C", "C", "C", "Si", "Si", "Si", "Si", "Si", "Si", "Si", "Si", "Si", "C", "C", "C", "C", "C", "C", "C", "C", "C", "Si", "Si", "Si", "Si", "Si", "Si", "Si", "Si", "Si", "C", "C", "C", "C", "C", "C", "C", "C", "C", "Si", "Si", "Si", "Si", "Si", "Si", "Si", "Si", "Si", "C", "C", "C", "C", "C", "C", "C", "C", "C", "Si", "Si", "Si", "Si", "Si", "Si", "Si", "Si", "Si", "C", "C", "C", "C", "C", "C", "C", "C", "C", "Si", "Si", "Si", "Si", "Si", "Si", "Si", "Si", "Si", "C", "C", "C", "C", "C", "C", "C", "C", "C", "Si", "Si", "Si", "Si", "Si", "Si", "Si", "Si", "Si", "Pt", "Pt", "Pt", "Pt", "Pt", "Pt", "Pt", "Pt", "Pt", "Pt", "Si", "Pt", "Pt", "Pt", "Pt", "Pt", "Zn", "Zn", "Zn", "Zn", "Zn", "Pt", "Pt", "Pt", "Pt", "Pt", "Pt", "Pt", "Pt", "Pt", "Pt", "Zn", "Zn", "Zn", "Zn", "Zn", "Pt", "Pt", "Pt", "Pt", "Pt", "Pt", "Pt", "Pt", "Pt", "Pt", "Pt", "Pt", "Pt", "Pt", "Pt"], "cartesian_positions_angstrom": [[-11.663, 1.24, -16.024], [-0.652, 1.225, -16.035], [-8.879, 1.351, -15.962], [-3.424, 1.35, -15.982], [-3.338, 3.979, -16.009], [-8.953, -1.342, -15.993], [-6.122, 3.764, -15.935], [-6.14, 1.185, -15.964], [-0.605, 3.89, -15.821], [-11.704, -1.426, -15.813], [-4.379, 2.865, -13.784], [-7.923, 2.871, -13.778], [-1.586, 2.296, -13.775], [-10.718, 2.3, -13.771], [-12.648, 0.198, -13.758], [-13.5, -2.467, -13.762], [-3.339, 0.165, -13.624], [-8.959, 0.165, -13.613], [-6.149, -0.26, -13.625], [-11.967, -1.604, -12.261], [-0.339, 3.723, -12.262], [-10.815, 0.541, -12.244], [-1.488, 0.54, -12.246], [-2.808, 3.681, -12.248], [-9.498, -1.647, -12.243], [-6.15, 3.243, -12.219], [-4.883, 1.101, -12.217], [-7.412, 1.103, -12.214], [-0.014, 3.55, -10.398], [-12.292, -1.779, -10.398], [-10.773, 0.872, -10.388], [-1.53, 0.871, -10.39], [-3.069, 3.552, -10.385], [-9.235, 3.553, -10.382], [-6.15, 3.555, -10.365], [-7.679, 0.909, -10.366], [-4.624, 0.91, -10.368], [-12.312, 1.771, -9.792], [-13.837, -0.893, -9.792], [-3.068, 1.777, -9.776], [-4.61, -0.881, -9.777], [-9.235, 1.778, -9.774], [-7.693, -0.882, -9.776], [-1.535, 4.434, -9.721], [-10.77, -0.894, -9.721], [-6.152, 1.79, -9.697], [-12.309, 1.776, -7.891], [-13.841, -0.889, -7.891], [-3.072, 1.776, -7.882], [-9.234, 1.775, -7.881], [-4.612, -0.886, -7.881], [-7.692, -0.887, -7.881], [-10.767, -0.889, -7.851], [-1.539, 4.439, -7.851], [-6.152, 1.779, -7.837], [-12.311, 0.003, -7.242], [-13.84, -2.662, -7.242], [-1.534, 2.658, -7.239], [-10.772, 2.659, -7.238], [-3.078, 0.003, -7.236], [-9.227, 0.002, -7.235], [-6.152, -0.005, -7.233], [-4.606, 2.668, -7.234], [-7.699, 2.667, -7.234], [-12.309, 0.002, -5.348], [-9.228, 0.0, -5.344], [-10.77, 2.663, -5.346], [-6.153, -0.004, -5.343], [-7.696, 2.665, -5.344], [-3.078, 0.0, -5.345], [-4.61, 2.666, -5.344], [0.003, 0.002, -5.349], [-1.537, 2.662, -5.347], [0.0, 1.776, -4.717], [-10.77, -0.888, -4.719], [-12.307, 1.776, -4.717], [-7.692, -0.889, -4.714], [-9.232, 1.776, -4.715], [-4.614, 4.44, -4.714], [-6.153, 1.776, -4.718], [-1.537, 4.441, -4.719], [-3.075, 1.775, -4.715], [0.0, 1.776, -2.831], [-10.768, -0.888, -2.831], [-12.307, 1.776, -2.831], [-7.692, -0.888, -2.831], [-9.23, 1.776, -2.831], [-4.615, 4.441, -2.831], [-6.153, 1.776, -2.831], [-1.538, 4.441, -2.831], [-3.077, 1.776, -2.831], [-1.538, 0.888, -2.204], [-12.307, -1.776, -2.204], [0.0, 3.553, -2.204], [-9.23, -1.776, -2.204], [-10.768, 0.888, -2.204], [-6.153, 3.553, -2.204], [-7.692, 0.888, -2.204], [-3.077, 3.553, -2.204], [-4.615, 0.888, -2.204], [-1.538, 0.888, -0.317], [-12.307, -1.776, -0.317], [0.0, 3.553, -0.317], [-9.23, -1.776, -0.317], [-10.768, 0.888, -0.317], [-6.153, 3.553, -0.317], [-7.692, 0.888, -0.317], [-3.077, 3.553, -0.317], [-4.615, 0.888, -0.317], [-12.307, 0.0, 0.314], [-9.23, 0.0, 0.314], [-10.768, 2.664, 0.314], [-6.153, 0.0, 0.314], [-7.692, 2.664, 0.314], [-3.077, 0.0, 0.314], [-4.615, 2.664, 0.314], [0.0, 0.0, 0.314], [-1.538, 2.664, 0.314], [-12.307, 0.0, 2.206], [-9.23, 0.0, 2.206], [-10.768, 2.664, 2.206], [-6.153, 0.0, 2.206], [-7.692, 2.664, 2.206], [-3.077, 0.0, 2.206], [-4.615, 2.664, 2.206], [0.0, 0.0, 2.206], [-1.538, 2.664, 2.206], [-1.538, 0.888, 2.831], [-12.307, -1.776, 2.831], [0.0, 3.553, 2.831], [-9.23, -1.776, 2.831], [-10.768, 0.888, 2.831], [-6.153, 3.553, 2.831], [-7.692, 0.888, 2.831], [-3.077, 3.553, 2.831], [-4.615, 0.888, 2.831], [-1.538, 0.887, 4.718], [-12.308, -1.773, 4.713], [-0.003, 3.553, 4.719], [-9.229, -1.776, 4.71], [-10.77, 0.89, 4.713], [-6.153, 3.554, 4.713], [-7.693, 0.888, 4.71], [-3.073, 3.553, 4.719], [-4.613, 0.891, 4.714], [-0.003, 1.775, 5.353], [-10.766, -0.888, 5.339], [-12.31, 1.781, 5.344], [-7.693, -0.887, 5.342], [-9.23, 1.778, 5.342], [-4.612, 4.444, 5.343], [-6.156, 1.776, 5.339], [-1.538, 4.442, 5.359], [-3.074, 1.776, 5.353], [-10.762, -0.888, 7.216], [-6.159, 1.776, 7.216], [-7.694, -0.883, 7.224], [-4.613, 4.448, 7.223], [-9.225, 1.781, 7.224], [-12.309, 1.784, 7.223], [-3.075, 1.776, 7.242], [-13.847, -0.888, 7.242], [-1.539, 4.444, 7.252], [-12.296, 0.005, 7.84], [-4.626, 2.67, 7.842], [-10.766, 2.664, 7.852], [-6.154, 0.0, 7.855], [-9.231, 0.008, 7.861], [-7.689, 2.672, 7.862], [-1.538, 2.67, 7.89], [-3.08, -0.003, 7.889], [-13.842, 2.661, 7.889], [-12.278, 0.004, 9.71], [-4.643, 2.669, 9.714], [-10.756, 2.662, 9.735], [-6.166, -0.002, 9.74], [-9.236, 0.016, 9.754], [-7.685, 2.68, 9.757], [-1.538, 2.665, 9.799], [-3.094, -0.004, 9.802], [-13.828, 2.659, 9.803], [-3.119, 1.798, 10.367], [-13.801, -0.867, 10.369], [-10.759, -0.9, 10.387], [-6.163, 1.766, 10.391], [-9.223, 1.791, 10.405], [-7.7, -0.873, 10.406], [-12.26, 1.746, 10.437], [-4.661, 4.411, 10.441], [-1.538, 4.43, 10.509], [-3.625, 1.94, 12.648], [-13.3, -0.722, 12.65], [-11.441, 1.351, 12.666], [-5.487, 4.017, 12.672], [-2.876, 4.524, 12.74], [-10.716, -1.309, 12.702], [-6.211, 1.358, 12.709], [-8.83, 2.006, 12.717], [-8.103, -0.658, 12.715], [-0.204, 4.529, 12.759], [-1.541, 1.19, 13.014], [-1.528, 2.698, 14.815], [-9.808, 0.292, 14.804], [-7.132, 2.965, 14.799], [-4.469, 0.319, 14.799], [-12.446, -2.332, 14.804], [-4.358, 2.995, 14.982], [-12.568, 0.339, 14.987], [-9.813, 2.958, 15.018], [-7.12, 0.288, 15.015], [-1.521, 0.012, 15.144], [-0.117, 1.524, 16.858], [-11.218, 1.616, 16.899], [-5.714, 1.623, 16.869], [-2.957, 4.185, 16.88], [-8.462, -1.044, 16.911], [-2.945, 1.526, 16.855], [-0.113, 4.185, 16.904], [-8.476, 1.618, 16.885], [-5.716, -1.054, 16.894], [-11.21, -1.038, 16.904], [-1.534, 0.208, 18.816], [-12.599, 0.251, 18.88], [-7.086, 0.269, 18.869], [-4.32, 2.906, 18.846], [-9.846, 2.949, 18.884], [-1.525, 2.838, 18.832], [-12.596, -2.388, 18.879], [-7.091, 2.905, 18.874], [-4.331, 0.279, 18.837], [-9.846, 0.296, 18.893], [-0.148, 1.576, 20.866], [-11.246, 1.57, 20.869], [-5.689, 1.576, 20.871], [-2.922, 4.238, 20.732], [-8.459, -1.047, 20.829], [-2.932, 1.568, 20.834], [-0.154, 4.25, 20.795], [-8.478, 1.608, 20.887], [-5.68, -1.083, 20.772], [-11.216, -1.093, 20.875]]}}, {"contact_face": "(111)", "contact_strains_percent": [-3.3, -3.3], "area_angstrom2": 24.6, "formula": "C27Pt18Si31Zn5", "electron_barrier_eV": 1.22, "hole_barrier_eV": 1.69, "interface_energy_J_per_m2": 0.12, "rough_electron_barrier_at_the_opposite_face_eV": 0.99, "k_mesh": [6, 6, 1], "largest_force_eV_per_angstrom": 0.115, "relaxation_settled": true, "thickest_mixed_layer_angstrom": 1.8, "contact_atoms": 23, "contact_atoms_over_3.6_angstrom_from_the_semiconductors": 12, "structure_from_the_learned_potential": {"lattice_angstrom": [[0.0, 5.329, 0.0], [-4.615, -2.664, 0.0], [0.243, 0.105, 39.347]], "species": ["Zn", "Pt", "Pt", "Pt", "Pt", "Pt", "Pt", "Si", "Si", "Si", "C", "C", "C", "Si", "Si", "Si", "C", "C", "C", "Si", "Si", "Si", "C", "C", "C", "Si", "Si", "Si", "C", "C", "C", "Si", "Si", "Si", "C", "C", "C", "Si", "Si", "Si", "C", "C", "C", "Si", "Si", "Si", "C", "C", "C", "Si", "Si", "Si", "C", "C", "C", "Si", "Si", "Si", "C", "C", "C", "Si", "Si", "Si", "Pt", "Pt", "Pt", "Zn", "Si", "Pt", "Pt", "Pt", "Zn", "Zn", "Pt", "Pt", "Pt", "Zn", "Pt", "Pt", "Pt"], "cartesian_positions_angstrom": [[-0.244, 5.157, -16.229], [-0.196, 2.536, -16.135], [-2.486, 1.153, -16.139], [-2.56, 3.812, -15.922], [-3.382, 0.148, -13.714], [-4.31, -2.488, -13.69], [-1.561, 2.323, -13.698], [-0.29, 3.712, -12.248], [-1.547, 0.553, -12.244], [-2.768, -1.596, -12.231], [-0.012, 3.559, -10.389], [-3.067, 3.557, -10.386], [-1.539, 0.876, -10.389], [-3.078, 1.774, -9.779], [-0.001, 1.776, -9.78], [-1.538, 4.442, -9.713], [-4.616, -0.888, -7.89], [-3.078, 1.776, -7.889], [-1.539, -0.889, -7.85], [-3.082, 0.002, -7.234], [-4.611, -2.662, -7.234], [-1.54, 2.659, -7.234], [-3.08, 0.002, -5.346], [0.001, 0.002, -5.346], [-1.54, 2.662, -5.346], [-0.0, 1.777, -4.714], [-1.539, 4.441, -4.717], [-3.078, 1.777, -4.714], [0.0, 1.776, -2.831], [-1.538, 4.441, -2.831], [-3.077, 1.776, -2.831], [-1.538, 0.888, -2.204], [-3.077, -1.776, -2.204], [0.0, 3.553, -2.204], [-1.538, 0.888, -0.317], [-3.077, -1.776, -0.317], [0.0, 3.553, -0.317], [-3.077, 0.0, 0.314], [0.0, 0.0, 0.314], [-1.538, 2.664, 0.314], [-3.077, 0.0, 2.206], [0.0, 0.0, 2.206], [-1.538, 2.664, 2.206], [-1.538, 0.888, 2.831], [-3.077, -1.776, 2.831], [0.0, 3.553, 2.831], [-1.536, 0.891, 4.721], [-3.077, -1.777, 4.721], [-0.001, 3.555, 4.721], [0.004, 1.78, 5.348], [-1.542, 4.444, 5.346], [-3.076, 1.772, 5.348], [-3.075, 1.769, 7.24], [-4.608, -0.883, 7.241], [-1.546, -0.883, 7.239], [-4.615, 2.665, 7.846], [-1.538, 2.666, 7.85], [-3.077, 0.001, 7.895], [-4.616, 2.666, 9.73], [-1.54, 2.668, 9.734], [-3.077, 0.002, 9.859], [-0.033, 1.765, 10.404], [-3.073, 1.815, 10.408], [-1.509, 4.423, 10.41], [-0.542, 1.403, 12.675], [-3.155, 2.407, 12.685], [-0.985, 4.167, 12.692], [-3.103, 0.005, 13.863], [-1.558, 2.634, 14.455], [-2.322, -1.296, 16.141], [-4.613, -0.026, 16.172], [-2.368, 1.324, 16.185], [-0.025, -0.008, 16.393], [-1.559, 2.653, 18.496], [-1.563, -0.013, 18.599], [-3.873, 1.3, 18.634], [-3.85, -1.358, 18.584], [-3.093, 0.011, 20.933], [-3.095, 2.679, 20.924], [-0.781, 1.378, 20.856], [-0.822, 4.034, 20.949]]}, "structure_relaxed_in_r2scan": {"lattice_angstrom": [[0.0, 5.329, 0.0], [-4.615, -2.664, 0.0], [0.228, 0.144, 39.316]], "species": ["Zn", "Pt", "Pt", "Pt", "Pt", "Pt", "Pt", "Si", "Si", "Si", "C", "C", "C", "Si", "Si", "Si", "C", "C", "C", "Si", "Si", "Si", "C", "C", "C", "Si", "Si", "Si", "C", "C", "C", "Si", "Si", "Si", "C", "C", "C", "Si", "Si", "Si", "C", "C", "C", "Si", "Si", "Si", "C", "C", "C", "Si", "Si", "Si", "C", "C", "C", "Si", "Si", "Si", "C", "C", "C", "Si", "Si", "Si", "Pt", "Pt", "Pt", "Zn", "Si", "Pt", "Pt", "Pt", "Zn", "Zn", "Pt", "Pt", "Pt", "Zn", "Pt", "Pt", "Pt"], "cartesian_positions_angstrom": [[-0.24, 5.168, -16.243], [-0.181, 2.564, -16.14], [-2.467, 1.145, -16.156], [-2.568, 3.804, -15.914], [-3.395, 0.156, -13.726], [-4.304, -2.464, -13.668], [-1.569, 2.322, -13.71], [-0.303, 3.727, -12.249], [-1.558, 0.541, -12.244], [-2.753, -1.579, -12.215], [-0.014, 3.558, -10.385], [-3.068, 3.555, -10.371], [-1.541, 0.875, -10.383], [-3.08, 1.773, -9.783], [-0.003, 1.775, -9.785], [-1.538, 4.44, -9.714], [-4.616, -0.888, -7.883], [-3.078, 1.775, -7.882], [-1.539, -0.888, -7.844], [-3.082, 0.002, -7.239], [-4.611, -2.662, -7.239], [-1.539, 2.659, -7.24], [-3.08, 0.002, -5.344], [0.003, 0.002, -5.344], [-1.538, 2.662, -5.344], [-0.001, 1.776, -4.719], [-1.539, 4.441, -4.723], [-3.077, 1.776, -4.719], [0.0, 1.776, -2.831], [-1.538, 4.441, -2.831], [-3.077, 1.776, -2.831], [-1.538, 0.888, -2.204], [-3.077, -1.776, -2.204], [0.0, 3.553, -2.204], [-1.538, 0.888, -0.317], [-3.077, -1.776, -0.317], [0.0, 3.553, -0.317], [-3.077, 0.0, 0.314], [0.0, 0.0, 0.314], [-1.538, 2.664, 0.314], [-3.077, 0.0, 2.206], [0.0, 0.0, 2.206], [-1.538, 2.664, 2.206], [-1.538, 0.888, 2.831], [-3.077, -1.776, 2.831], [0.0, 3.553, 2.831], [-1.534, 0.888, 4.718], [-3.076, -1.779, 4.718], [0.0, 3.554, 4.718], [0.006, 1.78, 5.351], [-1.542, 4.442, 5.35], [-3.073, 1.77, 5.35], [-3.07, 1.768, 7.237], [-4.604, -0.883, 7.236], [-1.542, -0.886, 7.237], [-4.61, 2.664, 7.851], [-1.533, 2.664, 7.864], [-3.072, -0.001, 7.909], [-4.608, 2.662, 9.718], [-1.531, 2.665, 9.741], [-3.07, -0.002, 9.863], [-0.025, 1.753, 10.421], [-3.071, 1.812, 10.419], [-1.496, 4.424, 10.427], [-0.558, 1.405, 12.678], [-3.168, 2.418, 12.677], [-1.002, 4.166, 12.702], [-3.117, 0.006, 13.883], [-1.581, 2.621, 14.446], [-2.376, -1.328, 16.13], [-4.624, 0.032, 16.153], [-2.323, 1.301, 16.202], [-0.034, -0.01, 16.286], [-1.567, 2.634, 18.484], [-1.572, -0.059, 18.574], [-3.864, 1.294, 18.602], [-3.884, -1.366, 18.535], [-3.092, 0.026, 20.892], [-3.091, 2.708, 20.878], [-0.784, 1.384, 20.827], [-0.811, 4.038, 20.906]]}}, {"contact_face": "(100)", "contact_strains_percent": [-3.3, -6.9], "area_angstrom2": 41.0, "formula": "C40Pt31Si46Zn9", "electron_barrier_eV": 1.66, "hole_barrier_eV": 1.25, "interface_energy_J_per_m2": -0.23, "rough_electron_barrier_at_the_opposite_face_eV": 0.55, "k_mesh": [6, 4, 1], "largest_force_eV_per_angstrom": 0.076, "relaxation_settled": true, "thickest_mixed_layer_angstrom": 0.5, "contact_atoms": 40, "contact_atoms_over_3.6_angstrom_from_the_semiconductors": 24, "structure_from_the_learned_potential": {"lattice_angstrom": [[0.0, 5.329, 0.0], [-7.692, -2.664, 0.0], [-3.927, -2.536, 37.107]], "species": ["Zn", "Zn", "Pt", "Zn", "Pt", "Pt", "Pt", "Pt", "Pt", "Pt", "Pt", "Si", "Si", "Si", "Si", "Si", "C", "C", "C", "C", "C", "Si", "Si", "Si", "Si", "Si", "C", "C", "C", "C", "C", "Si", "Si", "Si", "Si", "Si", "C", "C", "C", "C", "C", "Si", "Si", "Si", "Si", "Si", "C", "C", "C", "C", "C", "Si", "Si", "Si", "Si", "Si", "C", "C", "C", "C", "C", "Si", "Si", "Si", "Si", "Si", "C", "C", "C", "C", "C", "Si", "Si", "Si", "Si", "Si", "C", "C", "C", "C", "C", "Si", "Si", "Si", "Si", "Si", "C", "C", "C", "C", "C", "Si", "Si", "Si", "Si", "Si", "Pt", "Pt", "Pt", "Pt", "Pt", "Si", "Pt", "Pt", "Pt", "Zn", "Zn", "Zn", "Pt", "Pt", "Pt", "Pt", "Pt", "Pt", "Zn", "Zn", "Zn", "Pt", "Pt", "Pt", "Pt", "Pt", "Pt", "Pt", "Pt", "Pt"], "cartesian_positions_angstrom": [[-2.457, -0.782, -13.52], [-0.016, 2.684, -13.736], [0.019, 5.318, -13.564], [-5.212, 2.02, -13.44], [-2.631, 1.88, -13.317], [-5.075, -0.649, -13.335], [-3.357, 3.63, -11.238], [-1.491, 0.514, -11.211], [-7.474, 0.922, -11.287], [-4.372, 1.022, -11.115], [-6.355, -1.71, -11.12], [-1.552, 4.068, -9.744], [-4.774, -0.778, -9.723], [-2.751, 1.889, -9.72], [-6.038, 1.815, -9.736], [-0.266, 1.875, -9.715], [-4.629, -0.878, -7.877], [-1.54, 4.417, -7.878], [-6.149, 1.778, -7.883], [-3.057, 1.779, -7.858], [-0.009, 1.779, -7.853], [-3.071, -0.0, -7.252], [-0.009, 5.326, -7.253], [-4.603, 2.664, -7.246], [-6.166, 0.002, -7.228], [-1.536, 2.661, -7.183], [-6.157, 0.002, -5.347], [-3.077, -0.002, -5.36], [-4.615, 2.666, -5.359], [-0.001, -0.0, -5.36], [-1.539, 2.665, -5.319], [-0.0, 1.774, -4.707], [-4.614, -0.886, -4.715], [-6.154, 1.78, -4.714], [-1.538, 4.444, -4.709], [-3.079, 1.774, -4.71], [0.0, 1.776, -2.831], [-4.615, -0.888, -2.831], [-6.153, 1.776, -2.831], [-1.538, 4.441, -2.831], [-3.077, 1.776, -2.831], [-1.538, 0.888, -2.204], [-6.153, -1.776, -2.204], [0.0, 3.553, -2.204], [-3.077, 3.553, -2.204], [-4.615, 0.888, -2.204], [-1.538, 0.888, -0.317], [-6.153, -1.776, -0.317], [0.0, 3.553, -0.317], [-3.077, 3.553, -0.317], [-4.615, 0.888, -0.317], [-6.153, 0.0, 0.314], [-3.077, 0.0, 0.314], [-4.615, 2.664, 0.314], [0.0, 0.0, 0.314], [-1.538, 2.664, 0.314], [-6.153, 0.0, 2.206], [-3.077, 0.0, 2.206], [-4.615, 2.664, 2.206], [0.0, 0.0, 2.206], [-1.538, 2.664, 2.206], [-1.538, 0.888, 2.831], [-6.153, -1.776, 2.831], [0.0, 3.553, 2.831], [-3.077, 3.553, 2.831], [-4.615, 0.888, 2.831], [-1.537, 0.89, 4.718], [-6.153, -1.777, 4.717], [0.002, 3.552, 4.72], [-3.076, 3.555, 4.717], [-4.617, 0.891, 4.718], [0.002, 1.774, 5.352], [-4.617, -0.887, 5.346], [-6.154, 1.778, 5.355], [-1.535, 4.442, 5.348], [-3.077, 1.779, 5.344], [-3.076, 1.782, 7.223], [-4.623, -0.884, 7.228], [-1.537, 4.442, 7.234], [-7.69, -0.893, 7.239], [-6.152, 1.781, 7.248], [-3.084, 0.004, 7.848], [-1.535, 2.661, 7.864], [-4.605, 2.674, 7.869], [-6.158, 0.002, 7.879], [-0.004, 5.327, 7.887], [-3.096, 0.007, 9.72], [-1.529, 2.654, 9.749], [-4.587, 2.687, 9.764], [-6.166, 0.01, 9.777], [-0.014, 5.315, 9.799], [-1.592, 4.424, 10.387], [-6.124, 1.8, 10.399], [-3.054, 1.764, 10.405], [-4.616, -0.86, 10.439], [-0.006, 1.769, 10.447], [-2.216, 4.174, 12.626], [-5.544, 2.129, 12.662], [-2.749, 1.491, 12.711], [-4.918, -0.533, 12.758], [-7.685, -1.1, 12.816], [-7.653, 1.28, 13.11], [-3.749, 3.092, 14.752], [-1.083, -0.184, 15.007], [-6.383, 0.548, 14.995], [-1.247, 2.418, 15.153], [-6.31, -2.033, 14.953], [-3.718, 0.404, 14.922], [-4.964, -0.528, 17.112], [-2.622, 1.221, 17.127], [-7.617, 1.181, 17.308], [-7.56, -1.48, 17.192], [-5.153, 2.149, 16.997], [-2.503, 3.883, 17.063], [-6.436, 2.603, 19.274], [-3.89, 0.422, 19.328], [-1.331, 2.479, 19.196], [-6.448, -0.097, 19.36], [-3.883, 3.092, 19.271], [-1.348, -0.172, 19.271], [-5.204, -1.133, 21.483], [-2.508, 1.525, 21.32], [-7.822, 0.552, 21.598], [-7.677, -2.118, 21.548], [-5.256, 1.538, 21.308], [-2.6, 4.187, 21.464]]}, "structure_relaxed_in_r2scan": {"lattice_angstrom": [[0.0, 5.329, 0.0], [-7.692, -2.664, 0.0], [-3.935, -2.754, 37.165]], "species": ["Zn", "Zn", "Pt", "Zn", "Pt", "Pt", "Pt", "Pt", "Pt", "Pt", "Pt", "Si", "Si", "Si", "Si", "Si", "C", "C", "C", "C", "C", "Si", "Si", "Si", "Si", "Si", "C", "C", "C", "C", "C", "Si", "Si", "Si", "Si", "Si", "C", "C", "C", "C", "C", "Si", "Si", "Si", "Si", "Si", "C", "C", "C", "C", "C", "Si", "Si", "Si", "Si", "Si", "C", "C", "C", "C", "C", "Si", "Si", "Si", "Si", "Si", "C", "C", "C", "C", "C", "Si", "Si", "Si", "Si", "Si", "C", "C", "C", "C", "C", "Si", "Si", "Si", "Si", "Si", "C", "C", "C", "C", "C", "Si", "Si", "Si", "Si", "Si", "Pt", "Pt", "Pt", "Pt", "Pt", "Si", "Pt", "Pt", "Pt", "Zn", "Zn", "Zn", "Pt", "Pt", "Pt", "Pt", "Pt", "Pt", "Zn", "Zn", "Zn", "Pt", "Pt", "Pt", "Pt", "Pt", "Pt", "Pt", "Pt", "Pt"], "cartesian_positions_angstrom": [[-2.478, -0.73, -13.526], [0.026, 2.79, -13.782], [0.024, 5.41, -13.561], [-5.218, 2.006, -13.456], [-2.615, 1.934, -13.29], [-5.105, -0.652, -13.31], [-3.351, 3.662, -11.236], [-1.498, 0.546, -11.227], [-7.53, 0.917, -11.288], [-4.346, 1.067, -11.126], [-6.347, -1.704, -11.108], [-1.559, 4.085, -9.747], [-4.783, -0.738, -9.736], [-2.732, 1.922, -9.711], [-6.058, 1.793, -9.765], [-0.259, 1.877, -9.712], [-4.628, -0.871, -7.883], [-1.537, 4.425, -7.879], [-6.151, 1.775, -7.895], [-3.059, 1.782, -7.855], [-0.016, 1.785, -7.848], [-3.071, 0.005, -7.254], [-0.005, 5.332, -7.258], [-4.607, 2.668, -7.257], [-6.167, 0.002, -7.23], [-1.54, 2.668, -7.184], [-6.156, 0.006, -5.346], [-3.076, -0.001, -5.357], [-4.617, 2.668, -5.362], [-0.001, 0.002, -5.36], [-1.539, 2.67, -5.318], [-0.001, 1.777, -4.71], [-4.615, -0.886, -4.719], [-6.156, 1.783, -4.718], [-1.537, 4.447, -4.711], [-3.08, 1.777, -4.714], [0.0, 1.776, -2.831], [-4.615, -0.888, -2.831], [-6.153, 1.776, -2.831], [-1.538, 4.441, -2.831], [-3.077, 1.776, -2.831], [-1.538, 0.888, -2.204], [-6.153, -1.776, -2.204], [0.0, 3.553, -2.204], [-3.077, 3.553, -2.204], [-4.615, 0.888, -2.204], [-1.538, 0.888, -0.317], [-6.153, -1.776, -0.317], [0.0, 3.553, -0.317], [-3.077, 3.553, -0.317], [-4.615, 0.888, -0.317], [-6.153, 0.0, 0.314], [-3.077, 0.0, 0.314], [-4.615, 2.664, 0.314], [0.0, 0.0, 0.314], [-1.538, 2.664, 0.314], [-6.153, 0.0, 2.206], [-3.077, 0.0, 2.206], [-4.615, 2.664, 2.206], [0.0, 0.0, 2.206], [-1.538, 2.664, 2.206], [-1.538, 0.888, 2.831], [-6.153, -1.776, 2.831], [0.0, 3.553, 2.831], [-3.077, 3.553, 2.831], [-4.615, 0.888, 2.831], [-1.536, 0.891, 4.713], [-6.153, -1.778, 4.714], [0.005, 3.552, 4.717], [-3.075, 3.559, 4.712], [-4.614, 0.89, 4.714], [0.004, 1.775, 5.349], [-4.617, -0.886, 5.343], [-6.15, 1.778, 5.355], [-1.533, 4.444, 5.345], [-3.075, 1.782, 5.338], [-3.072, 1.783, 7.215], [-4.619, -0.884, 7.225], [-1.536, 4.445, 7.228], [-7.686, -0.892, 7.234], [-6.148, 1.783, 7.248], [-3.082, 0.008, 7.846], [-1.531, 2.664, 7.854], [-4.598, 2.674, 7.868], [-6.155, 0.003, 7.878], [-0.002, 5.33, 7.888], [-3.092, 0.012, 9.722], [-1.525, 2.656, 9.735], [-4.578, 2.69, 9.768], [-6.163, 0.014, 9.774], [-0.011, 5.324, 9.804], [-1.586, 4.423, 10.377], [-6.122, 1.802, 10.395], [-3.046, 1.767, 10.404], [-4.614, -0.857, 10.436], [-0.003, 1.782, 10.444], [-2.225, 4.134, 12.614], [-5.556, 2.143, 12.644], [-2.702, 1.452, 12.705], [-4.906, -0.509, 12.748], [-7.7, -0.978, 12.814], [-7.682, 1.394, 13.086], [-3.732, 3.044, 14.72], [-1.066, -0.137, 14.988], [-6.38, 0.706, 14.962], [-1.208, 2.467, 15.261], [-6.279, -1.87, 14.95], [-3.716, 0.363, 14.942], [-5.046, -0.408, 17.09], [-2.672, 1.239, 17.13], [-7.651, 1.104, 17.33], [-7.58, -1.561, 17.242], [-5.179, 2.26, 17.015], [-2.588, 3.911, 17.07], [-6.49, 2.511, 19.324], [-3.937, 0.429, 19.346], [-1.38, 2.509, 19.216], [-6.466, -0.177, 19.399], [-3.941, 3.113, 19.294], [-1.413, -0.154, 19.284], [-5.241, -1.189, 21.539], [-2.517, 1.453, 21.346], [-7.82, 0.356, 21.673], [-7.727, -2.307, 21.621], [-5.27, 1.487, 21.359], [-2.574, 4.105, 21.477]]}}], "notes_on_the_results": {"notes": ["in 1 of its 3 cells the two crystals have mixed, so the interface isn't abrupt: the barrier there is that of the mixed layer found, and not of the contact's own crystal and face, and the interface energy includes the heat of that reaction, as far as this thin cell and short search let it go", "the search could add or remove atoms at the chemical potentials given, as if from a reservoir, and the interface energy includes what that gained; had the two crystals been their only source, with pure elements left over, the same cells would give 0.70 J/m², or less if those elements reacted in turn"]}, "run_times": ["structure search with the learned potential PET-MAD, 3 runs (81 to 241 atoms): 394 to 1,341 s each on 16 vCPUs (AMD EPYC, Intel Xeon).", "r²SCAN relaxation in our DFT code, 3 runs (81 to 241 atoms): 157 to 407 s each on 16 vCPUs (AMD EPYC, Intel Xeon).", "r²SCAN single point in our DFT code (241 atoms): 1,304 s on 16 vCPUs (AMD EPYC).", "r²SCAN single point in our DFT code, 2 runs (81 to 126 atoms): 138 to 162 s each on 16 vCPUs (AMD EPYC, Intel Xeon)."]}